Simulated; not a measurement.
{"formula": "La6CoGe2S14", "space_group": "P3", "property": "relaxed structure and formation energy", "method": {"name": "r²SCAN", "program": "dft", "known_error": "On compounds other than oxides and halides in our tests, it missed measured formation enthalpies by 0.06 eV per atom and volumes by 1.6% on average. Its competing phases and elements may have used any of our builds. Put on one zero, their energies agreed within 0.13 meV per atom in nine of ten, but about one magnetic run in fifty ended in another state."}, "notes": ["A learned potential took the relaxation's first steps, and DFT finished it. No distortion of lower symmetry was looked for, except any that an order of spins or orbitals brings, so the crystal may be unstable against one.", "The hull is built from a list of measured and predicted phases of these elements, in the same method. Most of those were relaxed by a learned potential and then loosely by DFT, which in a few left the potential's cell as it was.", "In our tests the cohesive energies of 22 transition metals missed by 0.4 eV per atom on average, and a compound carries its elements' errors in proportion.", "A label such as La1 counts that element's sites, in the structure's order.", "Our list of phases has no other structure of this formula, so none was compared.", "r²SCAN can choose the wrong magnetic order, or give one to a crystal that really has none."], "caution": "Some of these results are doubtful; see the notes after them.", "values": {"formation_energy_eV_per_atom": -1.838, "energy_above_hull_meV_per_atom": 0, "cohesive_energy_eV_per_atom": 5.2, "band_gap_eV": 1.34, "gap_is_direct": false, "least_direct_gap_eV": 1.39, "density_g_per_cm3": 4.55, "volume_Å3_per_atom": 23.59, "magnetic_order": "ferromagnetic", "kind_of_order_is_decided_in_this_method": false, "net_moment_μB_per_formula_unit": 3.0, "dimensions_of_bonding": 3, "is_polar": true, "nearest_neighbours_Å": {"Ge–S": 2.18, "Co–S": 2.57, "La–S": 2.85}, "neighbours": {"La1 and La2": "8 S at 2.85 to 3.29 Å", "Co": "6 S at 2.57 Å [CoS₆ octahedron, angles 85 to 95°]", "Ge1 and Ge2": "4 S at 2.18 to 2.23 Å [GeS₄ tetrahedron, angles 106 to 113°]", "S1, S2, S4 and S6": "1 Ge at 2.18 to 2.23 Å and 3 La at 2.94 to 3.10 Å", "S3": "1 Co at 2.57 Å and 4 La at 2.85 to 3.11 Å", "S5": "1 Co at 2.57 Å and 4 La (3 at 2.85 to 2.93 and 1 at 3.29 Å)"}, "shortest_distances_of_other_pairs_Å": {"La–Co": 3.51, "La–Ge": 3.74}, "lowest_mixture_of_other_formulas": [{"formula": "La2GeS5", "space_group": "P2_1/c", "share_of_atoms": 0.634, "formation_energy_eV_per_atom": -1.771, "structure_is_from": "the Materials Project"}, {"formula": "La2S3", "space_group": "Pnma", "share_of_atoms": 0.256, "formation_energy_eV_per_atom": -2.517, "structure_is_from": "the Materials Project"}, {"formula": "Co3S4", "space_group": "Fd-3m", "share_of_atoms": 0.089, "formation_energy_eV_per_atom": -0.541, "structure_is_from": "the Materials Project"}, {"formula": "Co2Ge3S3", "space_group": "R-3", "share_of_atoms": 0.021, "formation_energy_eV_per_atom": -0.415, "structure_is_from": "the Materials Project"}], "energy_above_that_mixture_meV_per_atom": -14}, "measured": ["Measured on La6CoGe2S14 (hexagonal, P63): density 4.607 g/cm³ (X-ray).", "Measured on La6CoGe2S14 (hexagonal, P63): density 4.607 g/cm³ (calculated from X-ray cell)."], "structure": {"cell": {"a": 10.347, "c": 5.85}, "sites": [["La", "3d", 0.1266, 0.3549, 0], ["La", "3d", 0.3555, 0.2302, 0.4986], ["Co", "1a", 0, 0, 0.7328], ["Ge", "1b", "1/3", "2/3", 0.5854], ["Ge", "1c", "2/3", "1/3", 0.0792], ["S", "1b", "1/3", "2/3", 0.2129], ["S", "1c", "2/3", "1/3", 0.7071], ["S", "3d", 0.0836, 0.2401, 0.4997], ["S", "3d", 0.1073, 0.5849, 0.7324], ["S", "3d", 0.2396, 0.1533, 0.9664], ["S", "3d", 0.5206, 0.1076, 0.2272]], "relaxed_in": "r²SCAN", "before_relaxation": {"source": "a guess, made by putting other elements into another crystal's structure, and relaxing or resizing it with learned potentials", "space_group": "P3", "cell": {"a": 10.302, "c": 5.884}, "sites": [["La", "3d", 0.1264, 0.3548, 0], ["La", "3d", 0.3557, 0.2299, 0.5023], ["Co", "1a", 0, 0, 0.7362], ["Ge", "1b", "1/3", "2/3", 0.5837], ["Ge", "1c", "2/3", "1/3", 0.0814], ["S", "1b", "1/3", "2/3", 0.2127], ["S", "1c", "2/3", "1/3", 0.7108], ["S", "3d", 0.0837, 0.24, 0.5026], ["S", "3d", 0.1069, 0.5844, 0.732], ["S", "3d", 0.2405, 0.1542, 0.9691], ["S", "3d", 0.5209, 0.1067, 0.2295]]}}, "notes_on_the_results": {"notes": ["Another state ties with parallel spins, which are shown by convention.", "The lowest orders that were compared lie within 1 meV per magnetic atom of each other, so in this method the crystal would order only below about 10 K, if at all, unless other pairs of spins couple more strongly.", "Through its 8 S, each La shares faces with 2 La and 1 Co, edges with 4 La and 1 Ge, and corners with 6 La, 1 Co and 2 Ge. Through its 6 S, Co shares faces with 6 La, and corners with 6 La. Through its 4 S, each Ge shares edges with 3 La, and corners with 6 La.", "The formation energy is relative to double hcp La, ferromagnetic fcc Co (lower in r²SCAN than its usual form), diamond Ge and orthorhombic S₈.", "The relaxed crystal is itself among the listed phases, one built by analogy with a form of Ho₆MnGe₂S₁₄.", "The magnetic order is undecided, since the lowest states are too close to rank with confidence.", "The band gap runs from the top of the valence bands at M in the majority spin to the bottom of the conduction bands at A in the other. The least direct gap within one spin lies at M.", "Without a U, the gap in r²SCAN of a compound with moments on an open d shell can be several times too narrow."]}, "run_times": {"relaxation_and_ground_state": ["The learned potential PET-OMat, first guess at the structure, which DFT may not use (23 atoms): 9 s on 4 vCPUs (AMD EPYC).", "r²SCAN single point, 3 runs (23 atoms): from 17 s (16 k-points, light settings) to 48 s (24 k-points, spin-polarised) on 4 vCPUs (AMD EPYC), summing to 91 s.", "r²SCAN single point, 6 runs (spin-polarised): from 15 s (46 atoms, 2×2×2 k-mesh, light settings) to 3.8 min (46 atoms, 64 k-points) on 16 vCPUs (AMD EPYC), summing to 6.2 min.", "r²SCAN relaxation (23 atoms, 24 k-points, spin-polarised, 6 steps): 34 s on 16 vCPUs (AMD EPYC).", "r²SCAN single point with band energies, 2 runs (23 atoms, 128 k-points, spin-polarised): 72 s (bands at 23 k-points) and 77 s (bands at 32 k-points) on 16 vCPUs (AMD EPYC).", "Together these used 2.6 vCPU-hours."]}}